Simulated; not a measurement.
{"formula": "Sc2PtZn3", "space_group": "Fmmm", "property": "relaxed structure and formation energy", "method": {"name": "r²SCAN", "program": "dft", "known_error": "On alloys and other crystals with few anions or none in our tests, it missed measured formation enthalpies by 0.05 eV per atom and volumes by 1.5% on average. Its competing phases and elements may have used any of our builds. Put on one zero, their energies agreed within 0.13 meV per atom in nine of ten, but about one magnetic run in fifty ended in another state."}, "notes": ["A learned potential took the relaxation's first steps, and DFT finished it. No distortion of lower symmetry was looked for, except any that an order of spins or orbitals brings, so the crystal may be unstable against one.", "The values with spin–orbit coupling rest on a further run, with no atom moved. All the others leave it out.", "The hull is built from a list of measured and predicted phases of these elements, in the same method. Most of those were relaxed by a learned potential and then loosely by DFT, which in a few left the potential's cell as it was.", "In our tests the cohesive energies of 22 transition metals missed by 0.4 eV per atom on average, and a compound carries its elements' errors in proportion.", "The states at the Fermi level are averaged over about 0.1 eV.", "A label such as Sc1 counts that element's sites, in the structure's order.", "The formation energy is relative to hcp Sc (ferromagnetic in r²SCAN, unlike the real metal; the moments lower that metal by about 40 meV per Sc atom), fcc Pt and hcp Zn.", "Our list of phases has no other structure of this formula, so none was compared."], "structure": {"cell": {"a": 6.167, "b": 8.75, "c": 15.031}, "sites": [["Sc", "8f", 0.25, 0.25, 0.25], ["Sc", "8g", 0.2452, 0, 0], ["Pt", "8i", 0, 0, 0.1644], ["Zn", "8i", 0, 0, 0.3347], ["Zn", "16m", 0, 0.2457, 0.4178]], "relaxed_in": "r²SCAN", "before_relaxation": {"source": "a calculated one from the Alexandria database", "space_group": "Fmmm", "cell": {"a": 6.173, "b": 8.833, "c": 15.199}, "sites": [["Sc", "8f", 0.25, 0.25, 0.25], ["Sc", "8g", 0.245, 0, 0], ["Pt", "8i", 0, 0, 0.1652], ["Zn", "8i", 0, 0, 0.335], ["Zn", "16m", 0, 0.2462, 0.418]]}}, "values": {"formation_energy_eV_per_atom": -0.667, "energy_above_hull_meV_per_atom": 44, "cohesive_energy_eV_per_atom": 3.69, "band_gap_eV": 0.0, "states_at_fermi_level_per_eV_per_atom": 0.46, "unenhanced_sommerfeld_coefficient_mJ_per_K2_per_mol_of_atoms": 1.08, "density_g_per_cm3": 7.88, "volume_Å3_per_atom": 16.9, "magnetic_order": "none", "formation_energy_with_spin_orbit_eV_per_atom": -0.663, "band_gap_with_spin_orbit_eV": 0.0, "states_at_fermi_level_with_spin_orbit_per_eV_per_atom": 0.46, "dimensions_of_bonding": 3, "is_polar": false, "nearest_neighbours_Å": {"Zn–Zn": 2.47, "Pt–Zn": 2.55, "Sc–Pt": 2.9, "Sc–Zn": 2.94}, "neighbours": {"Sc1": "8 Zn at 2.96 Å, 4 Pt at 2.97 Å and 2 Sc at 3.08 Å", "Sc2": "2 Pt at 2.90 Å, 10 Zn (6 at 2.94 and 4 at 2.96 Å) and 2 Sc at 3.02 and 3.14 Å", "Pt": "5 Zn (2 at 2.55, 1 at 2.56 and 2 at 3.08 Å) and 6 Sc (2 at 2.90 and 4 at 2.97 Å)", "Zn1": "2 Zn at 2.49 Å, 3 Pt (1 at 2.56 and 2 at 3.08 Å) and 6 Sc (2 at 2.94 and 4 at 2.96 Å)", "Zn2": "4 Zn (1 at 2.47, 1 at 2.49 and 2 at 3.08 Å), 1 Pt at 2.55 Å and 6 Sc (2 at 2.94 and 4 at 2.96 Å)"}, "lowest_mixture_of_other_formulas": [{"formula": "ScZn2", "space_group": "P6/mmm", "share_of_atoms": 0.5, "formation_energy_eV_per_atom": -0.407, "structure_is_by_analogy": true}, {"formula": "ScPtZn", "space_group": "Cmcm", "share_of_atoms": 0.5, "formation_energy_eV_per_atom": -1.015, "structure_is_from": "the Materials Project"}], "energy_above_that_mixture_meV_per_atom": 44}, "notes_on_the_results": {"notes": ["No lower state came from starting with parallel or opposed spins."]}, "run_times": {"relaxation_and_ground_state": ["The learned potential PET-MAD, first guess at the structure, which DFT may not use (12 atoms): 10 s on 4 vCPUs (AMD EPYC).", "r²SCAN single point, 7 runs (12 atoms): from 13 s (192 k-points, light settings) to 31 s (189 k-points, spin-polarised, light settings) on 4 vCPUs (AMD EPYC), summing to 2.4 min.", "r²SCAN single point, 5 runs: from 13 s (12 atoms, 504 k-points) to 28 s (24 atoms, 96 k-points, spin-polarised, light settings) on 16 vCPUs (AMD EPYC), summing to 88 s.", "r²SCAN relaxation (12 atoms, 192 k-points, 5 steps): 13 s on 16 vCPUs (AMD EPYC).", "r²SCAN single point with band energies (12 atoms, 240 k-points, bands at 195 k-points): 15 s on 16 vCPUs (AMD EPYC).", "r²SCAN single point with density of states (12 atoms, 96 k-points, 768-point k-mesh for the density of states): 13 s on 16 vCPUs (AMD EPYC).", "r²SCAN+SOC single point with density of states (12 atoms, 96 k-points, 768-point k-mesh for the density of states): 33 s on 16 vCPUs (AMD EPYC).", "Together these used 54 vCPU-minutes."]}}